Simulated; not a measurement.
{"material": "amorphous Si₄₁H₂₉N₂₅C₅ at 1.886 g/cm³", "family": "covalent amorphous films", "design": {"base": "Si", "second": "N", "second_percent": 25, "third": "H", "third_percent": 29, "fourth": "C", "fourth_percent": 5, "packing": 76}, "nominal_atomic_percent": {"C": 5.0, "H": 29.0, "N": 25.0, "Si": 41.0}, "method": "One cell of this glass, which learned potentials quenched from the melt and DFT then relaxed. One cell's values scatter about the glass's. Springs hindered gas molecules from forming while it was hot, and where there is Si they also hinder any O from bonding to C or H. The density is an input. So fast a quench leaves far more dangling bonds than a real film has, and the composition may really crystallise or unmix. VASP then calculated the cells in r²SCAN+rVV10 at one k-point, without spin. A cell counts as relaxed if no force is over 0.15 eV/Å. A learned potential proposes how the ions follow a strain or a field, and directions in which it slides are pinned. That can leave one cell's modulus a fifth too high. The moduli are Voigt's averages, an upper bound. Neighbours are counted within 0.4 Å of the sum of their covalent radii but not across four-membered rings, and their means are over the atoms other than hydrogen. The mean bond length averages each kind of bond's median, and leaves out bonds to hydrogen. The formation energy is from the elements' crystals and molecules, whose runs had their own cutoff and k-meshes, with no correction. The electrons' responses are plain r²SCAN's. The spectrum is of independent electrons on a finer mesh, with the empty bands raised by HSE06's shift. The index is at 633 nm, from ε∞ in a finite field, with that spectrum's dispersion. A defect's absorption can pull a cell's index below √ε∞.", "check_against_measurements": {"summary": "Against measurements on deposited films, at their measured densities, this method's mean error, and its root-mean-square error in a change, were: Young's modulus 15% high and 31% (9 cases, and 4 with no value); index 31% high and 76% (10 cases, and 7 with no value); dielectric constant κ 4% low and 23% (13 cases, and 1 with no value). Over amorphous materials of all sorts, they were 1% high and 2% for 50 bond lengths, and 1% high and 13% for 53 coordination numbers. The index did no better than predicting no change. No formation energy or thermal conductivity was compared.", "properties": {"Young's modulus": {"bar": "missed, with an error in a change of 31%, against a bar of 22% and 143% for predicting no change", "least_change_taken_as_resolved": "37%"}, "dielectric constant κ": {"bar": "missed, with an error in a change of 23%, against a bar of 15% and 40% for predicting no change", "least_change_taken_as_resolved": "27%"}, "mean bond length": {"bar": "missed, with an error in a change of 2.7% among films, against a bar of 2% and 22% for predicting no change", "least_change_taken_as_resolved": "4%"}, "mean coordination number": {"bar": "missed, with an error in a change of 13% (15% among films), against a bar of 10% and 69% for predicting no change", "least_change_taken_as_resolved": "17%"}}, "failed": {"refractive index": "an error in a change of 76%, against a bar of 3.5% and 18% for predicting no change"}}, "atoms_in_the_cell": {"C": 6, "H": 37, "N": 31, "Si": 52}, "density_g_per_cm3": 1.886, "youngs_modulus_gpa": 61.402, "mean_coordination": 3.562, "mean_bond_length_angstrom": 1.866, "formation_energy_ev_per_atom": -0.396, "pressure_gpa": -0.509, "bulk_modulus_gpa": 35.769, "shear_modulus_gpa": 25.291, "failures": [], "structure_from_the_learned_potential": {"cubic_cell_side_angstrom": 12.084, "positions_angstrom": {"C": [[7.338, 2.333, 4.989], [9.576, 0.886, 11.404], [10.244, 10.647, 5.725], [2.615, 8.432, 0.211], [3.922, 10.83, 1.953], [9.864, 3.381, 6.558]], "H": [[6.114, 3.712, 2.982], [10.086, 3.434, 1.122], [4.212, 9.823, 7.543], [6.997, 1.192, 2.482], [0.085, 11.107, 10.233], [7.633, 10.933, 10.879], [5.724, 9.279, 0.479], [10.041, 0.672, 2.086], [7.559, 8.328, 8.972], [2.621, 12.048, 4.096], [7.386, 2.691, 7.853], [10.681, 5.867, 12.023], [3.302, 1.731, 8.248], [6.559, 11.374, 1.23], [3.135, 1.189, 5.875], [5.335, 2.52, 9.279], [2.058, 3.787, 5.479], [6.685, 10.364, 8.06], [8.54, 9.909, 2.406], [8.612, 5.182, 11.346], [2.849, 2.332, 10.558], [4.005, 1.117, 0.482], [4.282, 3.799, 0.826], [9.841, 6.745, 9.662], [12.071, 8.851, 11.442], [7.259, 2.052, 0.678], [1.037, 6.928, 10.659], [4.821, 0.173, 9.29], [9.224, 10.83, 0.978], [0.184, 2.014, 6.728], [1.38, 0.046, 8.202], [8.268, 4.258, 9.178], [4.462, 5.977, 6.75], [3.125, 6.019, 11.03], [4.994, 6.862, 0.116], [4.294, 9.962, 10.716], [2.126, 9.499, 9.772]], "N": [[3.627, 5.649, 4.288], [10.581, 1.325, 8.679], [2.269, 11.36, 11.633], [1.165, 7.103, 3.469], [2.56, 3.352, 2.932], [1.797, 0.628, 1.869], [5.548, 7.744, 5.138], [9.92, 1.285, 4.603], [6.376, 5.161, 5.143], [1.251, 9.749, 2.37], [4.07, 10.126, 4.88], [11.915, 11.744, 3.607], [9.678, 3.957, 3.664], [1.728, 3.209, 0.623], [10.532, 3.512, 10.405], [0.382, 1.503, 10.89], [7.779, 11.563, 4.31], [11.863, 2.352, 2.708], [1.129, 4.207, 10.073], [8.302, 8.787, 4.685], [8.429, 0.52, 6.866], [2.939, 5.856, 1.566], [3.66, 8.162, 2.963], [11.856, 5.069, 2.177], [4.534, 3.174, 5.026], [5.096, 0.591, 4.186], [10.823, 8.593, 3.53], [0.736, 9.518, 5.013], [11.786, 11.519, 0.703], [6.117, 9.574, 3.098], [5.504, 1.252, 6.942]], "Si": [[11.433, 6.388, 1.111], [1.54, 2.799, 11.056], [4.724, 1.42, 8.492], [4.518, 1.539, 5.545], [6.117, 3.623, 4.467], [0.678, 11.369, 2.154], [9.922, 7.371, 2.619], [7.185, 8.038, 5.809], [3.268, 9.974, 6.409], [0.111, 5.694, 3.86], [2.855, 9.818, 11.018], [0.484, 8.69, 3.562], [3.112, 3.957, 4.461], [3.928, 11.469, 3.79], [12.013, 11.018, 5.233], [10.011, 8.922, 5.051], [11.164, 2.584, 7.549], [9.863, 10.068, 7.559], [4.859, 8.844, 4.049], [9.075, 12.005, 5.368], [9.201, 2.833, 4.945], [4.946, 6.124, 5.365], [1.454, 11.366, 6.932], [7.612, 9.229, 7.781], [2.97, 4.132, 1.429], [9.704, 5.65, 4.222], [9.352, 0.159, 8.304], [6.797, 0.853, 3.899], [8.855, 3.959, 10.551], [7.859, 5.867, 5.704], [2.831, 6.659, 3.135], [7.171, 1.727, 6.765], [5.648, 10.264, 1.58], [7.705, 9.977, 3.606], [1.171, 8.976, 6.656], [8.186, 0.098, 10.287], [0.637, 11.906, 11.336], [1.42, 2.308, 2.088], [10.616, 6.219, 8.498], [3.105, 0.031, 0.904], [3.52, 6.808, 0.244], [11.016, 1.056, 3.383], [11.65, 4.207, 9.219], [10.136, 11.932, 0.677], [10.823, 3.717, 2.363], [1.898, 5.686, 9.646], [7.999, 2.008, 11.48], [10.819, 1.784, 10.349], [11.087, 8.088, 7.144], [9.198, 4.855, 7.236], [2.853, 9.287, 1.892], [0.848, 7.77, 11.996]]}}, "structure_relaxed_by_dft": {"cubic_cell_side_angstrom": 12.084, "positions_angstrom": {"C": [[7.336, 2.357, 4.976], [9.562, 0.86, 11.41], [10.263, 10.658, 5.725], [2.642, 8.424, 0.212], [3.92, 10.833, 1.945], [9.897, 3.341, 6.496]], "H": [[6.163, 3.874, 3.036], [10.156, 3.499, 1.07], [4.249, 9.779, 7.523], [6.97, 1.194, 2.487], [0.038, 11.078, 10.235], [7.61, 10.92, 10.875], [5.709, 9.291, 0.452], [9.942, 0.615, 2.09], [7.522, 8.408, 8.978], [2.606, 12.048, 4.078], [7.453, 2.757, 7.842], [10.928, 5.772, 12.069], [3.318, 1.778, 8.259], [6.556, 11.393, 1.233], [3.137, 1.148, 5.915], [5.36, 2.496, 9.336], [2.068, 3.663, 5.488], [6.677, 10.402, 7.939], [8.559, 10.045, 2.413], [8.739, 5.062, 11.736], [2.83, 2.31, 10.532], [4.023, 1.097, 0.429], [4.253, 3.794, 0.788], [9.943, 6.639, 9.606], [0.019, 8.825, 11.476], [7.273, 1.91, 0.714], [1.04, 6.815, 10.83], [4.798, 0.157, 9.275], [9.224, 10.762, 0.944], [0.196, 1.908, 6.776], [1.445, 0.05, 8.182], [8.147, 4.473, 9.481], [4.298, 6.124, 6.801], [3.345, 6.016, 11.1], [5.08, 6.996, 0.357], [4.291, 9.978, 10.689], [2.111, 9.465, 9.758]], "N": [[3.606, 5.628, 4.313], [10.539, 1.31, 8.681], [2.247, 11.334, 11.626], [1.17, 7.089, 3.506], [2.543, 3.354, 2.91], [1.799, 0.626, 1.845], [5.555, 7.73, 5.12], [9.893, 1.261, 4.561], [6.268, 5.127, 5.36], [1.242, 9.734, 2.336], [4.058, 10.101, 4.863], [11.904, 11.735, 3.585], [9.69, 3.948, 3.634], [1.704, 3.216, 0.602], [10.479, 3.495, 10.377], [0.363, 1.49, 10.877], [7.748, 11.572, 4.347], [11.837, 2.316, 2.659], [1.074, 4.165, 10.028], [8.295, 8.837, 4.698], [8.437, 0.54, 6.864], [2.945, 5.864, 1.575], [3.669, 8.15, 2.954], [11.91, 5.072, 2.307], [4.517, 3.132, 4.981], [5.098, 0.562, 4.219], [10.8, 8.587, 3.476], [0.752, 9.518, 4.958], [11.776, 11.536, 0.707], [6.117, 9.586, 3.09], [5.527, 1.315, 6.962]], "Si": [[11.443, 6.395, 1.246], [1.525, 2.789, 11.035], [4.737, 1.432, 8.508], [4.515, 1.524, 5.564], [6.098, 3.661, 4.508], [0.677, 11.357, 2.14], [9.708, 7.546, 2.354], [7.201, 8.018, 5.78], [3.291, 9.972, 6.406], [0.187, 5.622, 4.003], [2.852, 9.795, 11.003], [0.447, 8.657, 3.519], [3.087, 3.928, 4.458], [3.918, 11.462, 3.783], [12.036, 11.021, 5.214], [10.024, 8.931, 4.984], [11.14, 2.525, 7.511], [9.87, 10.067, 7.547], [4.869, 8.83, 4.025], [9.07, 12.001, 5.367], [9.208, 2.833, 4.893], [4.871, 6.147, 5.435], [1.472, 11.352, 6.92], [7.6, 9.244, 7.744], [2.95, 4.146, 1.41], [9.62, 5.715, 4.065], [9.332, 0.136, 8.302], [6.786, 0.86, 3.913], [8.845, 4.002, 10.706], [7.833, 5.843, 5.617], [2.821, 6.654, 3.147], [7.202, 1.783, 6.764], [5.652, 10.264, 1.565], [7.705, 10.007, 3.594], [1.18, 8.979, 6.583], [8.15, 0.091, 10.291], [0.619, 11.888, 11.328], [1.4, 2.305, 2.07], [10.782, 6.227, 8.436], [3.102, 0.029, 0.877], [3.613, 6.821, 0.275], [10.999, 1.034, 3.357], [11.601, 4.115, 9.192], [10.115, 11.899, 0.688], [10.847, 3.74, 2.357], [1.566, 5.728, 9.478], [7.991, 1.98, 11.504], [10.788, 1.763, 10.348], [11.122, 8.133, 7.112], [9.535, 5.024, 6.839], [2.857, 9.281, 1.886], [0.856, 7.762, 0.025]]}}, "run_times": ["melt and quenches on learned NEPs in LAMMPS, and an anneal on PET-MAD-S 1.6, 6 runs (122 to 127 atoms): 6,222 to 6,476 s each on 4 vCPUs (AMD EPYC).", "r²SCAN+rVV10 relaxation in VASP, 6 runs (122 to 127 atoms): 825 to 2,055 s each on 16 vCPUs (AMD EPYC, Intel Xeon).", "r²SCAN response to a field in VASP, 4 runs (122 to 127 atoms): 779 to 2,427 s each on 16 vCPUs (AMD EPYC, Intel Xeon).", "r²SCAN response to a field in VASP (again, by damped steps, as the Born charges had missed their sum rule), 3 runs (122 to 127 atoms): 3,155 to 8,214 s each on 16 vCPUs (AMD EPYC).", "r²SCAN+rVV10 force constants in VASP, 4 runs (122 to 127 atoms): 869 to 928 s each on 16 vCPUs (AMD EPYC).", "r²SCAN+rVV10 elastic constants in VASP, 6 runs (122 to 127 atoms): 1,545 to 2,077 s each on 16 vCPUs (AMD EPYC).", "HSE06 levels in VASP, 4 runs (122 to 127 atoms): 114 to 218 s each on 16 vCPUs (AMD EPYC).", "r²SCAN optical spectrum in VASP, 4 runs (122 to 127 atoms): 632 to 1,231 s each on 16 vCPUs (AMD EPYC)."]}